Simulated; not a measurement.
{"formula": "NaLi3Pa2Se6", "space_group": "C2/m", "property": "refractive index and optical absorption", "method": {"name": "r²SCAN by independent particles, moved to HSE06's gap, without excitons, local fields, phonons or spin–orbit coupling", "program": "dft", "known_error": "We have no test on magnets, and in our tests on 54 other crystals with direct gaps over 1.2 eV, it missed the refractive index measured below the gap by 3% on average."}, "notes": ["Spin–orbit coupling, which is left out, splits a partly filled f shell, and may change the gap and this spectrum markedly.", "The onsets share the error of HSE06's gap. We have no test on such magnets, and in our tests on four magnetic dioxides of actinides HSE06 missed the measured gap by 0.3 eV on average.", "The remaining notes are on the crystal's structure and ground state.", "Few compounds of Pa have been made, so a missing competing phase is likelier than usual.", "A partly filled 5f shell has several states in r²SCAN, and a calculation can end in one that is up to 0.1 eV per atom above the lowest, with another gap and another ranking of the magnetic orders.", "r²SCAN puts the filled 5f levels of protactinium too high and the empty ones too low, so the real gap may be much wider than r²SCAN's.", "With spin–orbit coupling a gap in r²SCAN is usually too narrow, so it needn't be nearer the real one than the gap without.", "r²SCAN can choose the wrong magnetic order, or give one to a crystal that really has none."], "caution": "Some of these results are doubtful; see the notes after them.", "structure": {"cell": {"a": 17.386, "b": 4.174, "c": 8.183, "beta": 101.97}, "sites": [["Na", "2a", 0, 0, 0], ["Li", "2c", 0, 0, 0.5], ["Li", "4i", 0.3412, 0, 0.164], ["Pa", "4i", 0.3425, 0, 0.6791], ["Se", "4i", 0.1685, 0, 0.5759], ["Se", "4i", 0.1747, 0, 0.0913], ["Se", "4i", 0.5018, 0, 0.7376]], "relaxed_in": "r²SCAN", "starting_structure": "a calculated one from the Alexandria database"}, "values": {"refractive_index_at_long_wavelengths": 2.36, "electronic_permittivity": 5.58, "refractive_index_at_589_nm": 2.56, "refractive_index_at_589_nm_by_polarisation": {"at 24° from c": 2.43, "at 44° from b": 2.5, "at 44° from a": 2.74}, "birefringence_at_long_wavelengths": 0.141, "birefringence_at_589_nm": 0.316, "abbe_number": null, "onset_of_direct_absorption_at_1_per_μm_eV": 1.99, "onset_above_band_gap_eV": 0.07, "onset_of_direct_absorption_at_10_per_μm_eV": 3.98, "direct_absorption_at_589_nm_per_μm": 2.8, "efficiency_of_an_ideal_solar_cell_0.5_μm_thick_by_direct_absorption_percent": 19.2}, "ground_state": {"method": "r²SCAN", "program": "dft", "energy_above_hull_meV_per_atom": 42, "magnetic_order": "antiferromagnetic"}, "notes_on_the_results": {"notes": ["Every transition is moved up by 1.29 eV, which makes the least direct gap 1.94 eV, as in HSE06. That is also its band gap, to within 0.02 eV.", "The transition across r²SCAN's least direct gap is forbidden or nearly so: its Kane energy 2|p|²/m is under 0.01 eV. The first transition at that point whose mean Kane energy is 1 eV or more lies 2.63 eV higher.", "Some polarisation reaches 1 per μm at 1.96 eV, and at 2.16 eV all of them do, a spread of 0.20 eV. The first polarisation lies at 31° from a and the last at 41° from b, 53° apart.", "Up to 9 eV, the mean ε₂, smoothed by 0.1 eV, has peaks of 0.79 at 2.2 eV, 7.1 at 5.0 eV and 9.3 at 8.1 eV.", "Light of 589 nm lies above the direct gap, so the index there is the real part of a complex one, which we haven't tested and which can change fast with the wavelength. The mean index doesn't rise from 656 nm to 486, where it is 2.52 and 2.46, so it has no Abbe number.", "Sunlight (AM1.5G) offers 16.5 mA/cm² above the band gap of 1.92 eV, of which a film 500 nm thick on a mirror, with no reflection at its front, absorbs 13.0. With only the radiative loss of a perfect absorber with that gap, a film's efficiency would be 19.2%. That is as uncertain as the absorption near the edge.", "The shift exceeds the gap that it corrects, so the strength of the absorption near the edge is uncertain. Where that absorption is strong, the index is uncertain too, even at long wavelengths. In a magnet one shift for all transitions is crude, and those within an ion's own shell, which colour many such crystals, are missing. Its magnetic order, with its orbitals, has less symmetry than the given structure, and so adds to any difference between polarisations. Domains, or warmth, would average that part out. With Pa, spin–orbit coupling could lower the edge by anything from almost nothing to about 1.2 eV, and no value from this spectrum is corrected for that. If p, d or f levels of Pa form a band edge, spin–orbit coupling mixes them, which can brighten a weak or forbidden transition, though not one that parity forbids, and can shrink the spread between polarisations. r²SCAN misplaces the f levels of Pa, so the transitions from or to them are unreliable.", "The remaining notes are on the crystal's structure and ground state.", "The ground state's moments on protactinium are the spins alone, without the orbital moments that spin–orbit coupling brings. The real moments on protactinium, and their order, may be quite different, or they may vanish.", "Against the structure on which the magnetic orders were first compared, the lowest one's relaxation strains the crystal by up to 2.9% and shifts atoms by up to 0.05 Å.", "The ground state's band edges weren't searched for again with spin–orbit coupling, so its gap with that may be too wide."]}, "run_times": {"this_property": ["HSE06 single point with band energies, 2 runs (24 atoms, 18 k-points, bands at 6 k-points, spin-polarised): 16 to 19 min each on 32 vCPUs (Intel Xeon).", "PBEsol+U single point, with its SCF unconverged (24 atoms, 6 k-points, spin-polarised): 9.2 min on 4 vCPUs (Intel Xeon).", "PBEsol+U single point, 2 runs (24 atoms, 6 k-points, spin-polarised): 47 s to 11 min each on 4 vCPUs (Intel Xeon).", "PBEsol+U search for the lowest filling of the orbitals (24 atoms, 6 k-points, spin-polarised, light settings): 9.9 min on 4 vCPUs (Intel Xeon).", "r²SCAN single point with independent-particle optics, 2 runs (24 atoms, 75 k-points, spin-polarised): 4.3 min (1 k-point for the optics, 84 empty bands) and 37 min (155 empty bands, k·p interpolation between the k-points) on 16 vCPUs.", "Together these used 31 vCPU-hours."]}}